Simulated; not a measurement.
{"formula": "SmAsO4", "space_group": "I4_1/amd", "property": "lattice thermal conductivity", "of": {"temperature_K": 300}, "method": {"name": "the phonons' Boltzmann equation with three-phonon, four-phonon and isotope scattering, and wave-like tunnelling between branches, on forces from r²SCAN", "program": "Our DFT code, phono3py 4.13 and FourPhonon 1.3, with our own scripts for the force constants", "known_error": "In our test of r²SCAN near 300 K on 44 crystals that are bonded in three dimensions, it lay typically 13% above single crystals' measured values and 50% above polycrystals', and one in ten was off by a factor of 2."}, "notes": ["The conductivity is a mean over directions, for the perfect lattice as it is at 0 K, whether or not that survives to this temperature.", "The force constants were fitted to the forces in 76 randomly displaced supercells, with Born charges found by perturbation theory in our DFT code with r²SCAN.", "The strongest bonds set the cubic forces' share, which says little of a loosely held atom.", "The carriers' medians are weighted by the heat that each mode carries, and that of the free path needn't be the product of the other two. These medians follow whichever modes still carry the heat, so more scattering can raise them.", "Branches are counted from the lowest at each wavevector.", "The phonons' mesh has 686 wavevectors, and a listed mode's share of the heat is that of all its equivalent wavevectors together. The modes nearest Γ also stand for the longer waves that the mesh misses, so their shares, and those of the lowest frequencies, depend on the mesh.", "Tunnelling between branches is in the conductivity, and is left out of the shares of the heat and of the medians.", "The crystal is taken as perfectly ordered, and any mixing of its elements on one kind of site, as in a solid solution, would usually lower the conductivity, and greatly if their masses differ widely.", "The 4f levels of Sm, which scatter phonons and hold heat in a real crystal, are left out.", "Wavevectors q are in the reciprocal axes of the conventional cell.", "Our tests of these vibrations against measurement had no crystal with a partly filled 4f shell in the core.", "The remaining notes are on the crystal's structure and ground state.", "Sm is calculated as trivalent, with its 4f electrons held in the core, so their moment and levels are left out. Its PAW file is pslibrary's, regenerated with an added f projector that was set by agreement with VASP.", "Sm's empty 4f level may really lie below the conduction band, and narrow the gap.", "The gap in r²SCAN is usually too narrow, unless a real 4f level lies inside it."], "values": {"conductivity_W_per_m_K": 11, "conductivity_by_axis_W_per_m_K": {"a": 9.9, "b": 9.9, "c": 13}, "isotopically_pure_conductivity_W_per_m_K": 11, "conductivity_in_100_nm_grains_W_per_m_K": 7.0, "conductivity_by_axis_within_one_100_nm_grain_W_per_m_K": {"a": 6.4, "b": 6.4, "c": 8.2}, "frequency_below_which_heat_is_carried_in_100_nm_grains_cm-1": {"50%": 82, "90%": 220}, "percent_of_heat_by_the_lowest_three_branches_in_100_nm_grains": 67, "lattice_thermal_diffusivity_mm2_per_s": 4.9, "isochoric_heat_capacity_MJ_per_m3_K": 2.23, "heat_carriers": {"median_free_path_nm": 47, "median_speed_km_per_s": 3.1, "median_lifetime_ps": 14, "percent_of_heat_capacity_that_carries_half_the_heat": 1.7}, "frequency_below_which_heat_is_carried_cm-1": {"50%": 64, "90%": 163}, "percent_of_heat_by_frequency_cm-1": {"0 to 50": 29, "50 to 100": 45, "100 to 150": 12, "150 to 200": 7, "200 to 250": 1, "250 to 300": 1, "over 300": 4}, "percent_of_heat_by_branch": {"1": 34, "2": 26, "3": 18, "4": 2, "5": 2, "6": 3, "7 to 36": 16}, "modes_that_carry_the_most_heat": [{"branch": 3, "at": "q = (1/7, 0, 1/7)", "equivalent_wavevectors": 8, "frequency_cm-1": 64, "speed_km_per_s": 6.4, "lifetime_ps": 22, "percent_of_heat": 3.9}, {"branch": 2, "at": "q = (1/7, 0, 0)", "equivalent_wavevectors": 4, "frequency_cm-1": 21, "speed_km_per_s": 3.1, "lifetime_ps": 140, "percent_of_heat": 3.0}, {"branch": 1, "at": "q = (1/7, 0, 1/7)", "equivalent_wavevectors": 8, "frequency_cm-1": 25, "speed_km_per_s": 2.8, "lifetime_ps": 82, "percent_of_heat": 2.9}, {"branch": 3, "at": "q = (1/7, 1/7, 1/7)", "equivalent_wavevectors": 8, "frequency_cm-1": 71, "speed_km_per_s": 6.0, "lifetime_ps": 19, "percent_of_heat": 2.7}, {"branch": 3, "at": "q = (0, 0, 1/7)", "equivalent_wavevectors": 2, "frequency_cm-1": 54, "speed_km_per_s": 7.2, "lifetime_ps": 31, "percent_of_heat": 2.2}, {"branch": 3, "at": "q = (1/7, 0, 0)", "equivalent_wavevectors": 4, "frequency_cm-1": 42, "speed_km_per_s": 6.2, "lifetime_ps": 24, "percent_of_heat": 2.1}, {"branch": 1, "at": "q = (1/7, 0, 0)", "equivalent_wavevectors": 4, "frequency_cm-1": 10, "speed_km_per_s": 1.6, "lifetime_ps": 370, "percent_of_heat": 2.0}, {"branch": 2, "at": "q = (1/7, 0, 1/7)", "equivalent_wavevectors": 8, "frequency_cm-1": 39, "speed_km_per_s": 3.9, "lifetime_ps": 30, "percent_of_heat": 2.0}], "heat_capacity_weighted_anharmonic_linewidth_percent_of_frequency": 1.3, "cubic_forces_at_classical_thermal_displacements_percent_of_harmonic": 15, "four_phonon_percent_of_heat_carrying_phonons_scattering": 5, "tunnelling_percent_of_conductivity": 3}, "structure": {"origin_choice": 2, "cell": {"a": 7.204, "c": 6.389}, "sites": [["Sm", "4a", 0, 0.75, 0.125], ["As", "4b", 0, 0.25, 0.375], ["O", "16h", 0, 0.0706, 0.2048]], "relaxed_in": "r²SCAN", "starting_structure": "a calculated one from the Materials Project"}, "ground_state": {"method": "r²SCAN", "program": "our DFT code", "energy_above_hull_meV_per_atom": 0, "magnetic_order_without_4f_moments": "none"}, "notes_on_the_results": {"notes": ["The conductivity would be 6% higher without four-phonon scattering, and 2% higher in the relaxation-time approximation.", "Our own correction for the longest sound waves, which phono3py's mesh samples poorly, gives 11% of the conductivity.", "The grains' walls are taken to scatter every phonon. The conductivity in grains includes 0.30 W/(m K) of tunnelling, which was calculated again with the walls' scattering added to the modes' widths. The values by axis within one grain include tunnelling.", "By the fitted force constants, the lowest optical mode at Γ is 90 cm⁻¹, moving the atoms mostly perpendicular to c, with 100% of its kinetic energy on O; and the lowest mode of the waves that double the cell, at the zone-boundary point q = (0, 0, 1), is 48 cm⁻¹, moving the atoms mostly perpendicular to c, with 61% of its kinetic energy on Sm, 22% on As and 17% on O. A mode can be low because its atoms are heavy, so these shares needn't show which atom is held most loosely.", "A separate calculation of its harmonic spectrum, by frozen waves, found no imaginary mode at its own wavevectors."]}, "run_times": {"this_property": ["Drawing of randomly displaced supercells: 1 s on 4 vCPUs (Intel Xeon).", "Our DFT code, r²SCAN single point, 66 runs: from 10 s (36 atoms, 4 k-points) to 29 s (60 atoms, 4 k-points) on 4 vCPUs, summing to 21 min.", "Our DFT code, r²SCAN single point, 14 runs (60 atoms): from 11 s to 15 s (both of those: 2×2×2 k-mesh) on 16 vCPUs (AMD EPYC), summing to 3.2 min.", "Our DFT code, r²SCAN DFPT permittivity and Born charges with their ground state (12 atoms, 4×4×4 k-mesh): 1.9 min on 4 vCPUs (Intel Xeon).", "phono3py and FourPhonon, phonon Boltzmann transport with three-phonon scattering and randomly sampled four-phonon processes, after a fit of force constants to given forces (12 atoms, 686 three-phonon q-points): 3.3 min on 16 vCPUs (AMD EPYC).", "Together these used 3.3 vCPU-hours."]}}